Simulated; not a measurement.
{"formula": "YScZn2Sn2", "space_group": "P6_3/mmc", "property": "surface energy and work function", "of": {"face": "(1 0 -1 4)", "termination": "Zn, with Sn at 0.38 Å beneath it as cut"}, "method": {"name": "r²SCAN on a slab", "program": "dft", "known_error": "In our r²SCAN tests, work functions were 0.2 eV too low on average and up to 0.7 (37 faces of 16 crystals), and five elements' mean surface energies within 21% of measurement; compounds' are untested."}, "notes": ["The surface stress is rough: in our test on one face of a metal, it went from 0.8 to 1.9 N/m with the mesh and the thickness.", "The cut breaks 6.2 Sc–Sn (3.28 Å), 6.2 Sc–Zn (2.85 Å), 6.2 Y–Sn (3.14 Å), 6.2 Y–Zn (3.66 Å), 4.2 Zn–Sn (2.65 Å) and 2.1 Zn–Zn (2.61 Å) bonds per nm², for the two new faces together.", "The slab is bare and stoichiometric. A learned potential (PET-OMat) chose its cut and starting positions, from which r²SCAN relaxed it. A reconstruction may have been missed, and no other thickness was tried.", "The values leave out spin–orbit coupling."], "caution": "Some of these results are doubtful; see the notes after them.", "values": {"surface_energy_J_per_m2": 1.06, "work_function_eV": 4.24, "tensile_surface_stress_averaged_over_directions_N_per_m": 1.4, "outer_atoms_move_out_from_slab_middle_A": {"Zn": -0.43}}, "structure": {"cell": {"a": 4.387, "c": 15.775}, "sites": [["Y", "2a", 0, 0, 0], ["Sc", "2b", 0, 0, 0.25], ["Zn", "4f", "1/3", "2/3", 0.1672], ["Sn", "4f", "1/3", "2/3", 0.6179]], "relaxed_in": "r²SCAN", "starting_structure": "a calculated one from the Open Quantum Materials Database", "slab": {"atoms": 48, "thickness_A": 10.9, "surface_cell": {"a": 4.39, "b": 21.91, "gamma": 90.0}}}, "ground_state": {"method": "r²SCAN", "program": "dft", "energy_above_hull_meV_per_atom": 0, "magnetic_order": "none"}, "notes_on_the_results": {"notes": ["Relaxing moves Zn atoms by up to 1.1 Å, so the values are of a face that has rearranged, and may no longer end as it was cut."]}, "run_times": {"this_property": ["The learned potential PET-OMat, first guess at the structure, which DFT may not use (12 atoms): 11 s on 4 vCPUs (Intel Xeon).", "The learned potential PET-OMat, screening and relaxations of candidate slabs, 3 runs (at most 112 atoms): from 35 s (1 face) to 7.4 min (14 faces) on 16 vCPUs (AMD EPYC), summing to 10 min.", "r²SCAN relaxation in a fixed cell, 4 runs (cell with vacuum): from 35 s (36 atoms, 27 k-points, 5 steps) to 53 s (48 atoms, 18 k-points, 6 steps) on 16 vCPUs, summing to 2.8 min.", "r²SCAN single point, 7 runs: from 45 s (48 atoms, 39 k-points, cell with vacuum) to 77 s (24 atoms, 104 k-points, cell with vacuum) on 16 vCPUs, summing to 6.9 min.", "Together these used 5.3 vCPU-hours.", "These runs were for 4 cuts of its faces together."]}}